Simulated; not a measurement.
{"formula": "CaLaO2I", "space_group": "P2_1/m", "property": "refractive index and optical absorption", "method": {"name": "r²SCAN+rVV10 by independent particles, moved to HSE06's gap, without excitons, local fields, phonons or spin–orbit coupling", "program": "dft", "known_error": "In our tests on 54 crystals with direct gaps over 1.2 eV, it missed the refractive index measured below the gap by 3% on average, while Abbe numbers were about a quarter too high, and absorption near the edge was often only half the measured."}, "notes": ["If p, d or f levels of I form a band edge, spin–orbit coupling mixes them, which can brighten a weak or forbidden transition, though not one that parity forbids, and can shrink the spread between polarisations. r²SCAN+rVV10 misplaces the f levels of La, so the transitions from or to them are unreliable.", "Coordinates of k are in the reciprocal axes of the conventional cell.", "The remaining notes are on the crystal's structure and ground state.", "The gap in r²SCAN+rVV10 is typically 20 to 30% too narrow, by our tests."], "caution": "Some of these results are doubtful; see the notes after them.", "values": {"refractive_index_at_long_wavelengths": 1.95, "electronic_permittivity": 3.82, "refractive_index_at_589_nm": 2.0, "refractive_index_at_589_nm_by_polarisation": {"nearly perpendicular to the bc plane": 1.97, "along b": 2.0, "at 6° from c": 2.04}, "birefringence_at_long_wavelengths": 0.067, "birefringence_at_589_nm": 0.073, "abbe_number": 29, "onset_of_direct_absorption_at_1_per_μm_eV": 5.08, "onset_above_band_gap_eV": 0.03, "onset_of_direct_absorption_at_10_per_μm_eV": 5.56, "direct_absorption_at_589_nm_per_μm": 0, "efficiency_of_an_ideal_solar_cell_0.5_μm_thick_by_direct_absorption_percent": 0.0}, "structure": {"cell": {"a": 7.103, "b": 4.276, "c": 8.133, "beta": 103.99}, "sites": [["Ca", "2e", 0.1288, 0.25, 0.4067], ["La", "2e", 0.1562, 0.25, 0.9005], ["O", "2e", 0.9826, 0.25, 0.1143], ["O", "2e", 0.992, 0.25, 0.6306], ["I", "2e", 0.5352, 0.25, 0.2704]], "relaxed_in": "r²SCAN+rVV10", "starting_structure": "a calculated one from the Alexandria database"}, "ground_state": {"method": "r²SCAN+rVV10", "program": "dft", "energy_above_hull_meV_per_atom": 68, "magnetic_order": "none"}, "notes_on_the_results": {"notes": ["Every transition is moved up by 0.63 eV, which makes the least direct gap 5.06 eV, as in HSE06. That is also its band gap, to within 0.02 eV.", "The transition across r²SCAN+rVV10's least direct gap, at a point near k = (0.5, 0.45, −0.5), is weak: its Kane energy 2|p|²/m is 0.09 eV, as a mean over polarisations. The first transition at that point whose mean Kane energy is 1 eV or more lies 1.17 eV higher.", "Some polarisation reaches 1 per μm at 5.07 eV, and at 5.20 eV all of them do, a spread of 0.13 eV. The first polarisation lies along b and the last nearly perpendicular to the bc plane, 90° apart.", "Up to 12 eV, the mean ε₂, smoothed by 0.1 eV, has a peak of 6.6 at 7.2 eV.", "Spin–orbit coupling, which is left out, narrows the least direct gap by 0.25 eV, and may move the onsets by as much.", "The onsets share the error of HSE06's gap. In our tests on crystals other than halides to which it gave 4 to 6 eV, HSE06 missed 14 measured band gaps by 0.4 eV on average, nearly always too narrow, and 28 edges of absorption by as much, either way."]}, "run_times": {"this_property": ["HSE06 single point with band energies (10 atoms, 30 k-points, bands at 11 k-points): 32 s on 16 vCPUs (AMD EPYC).", "r²SCAN+rVV10 single point with independent-particle optics (10 atoms, 72 k-points, 36-point k-mesh for the optics, 129 bands, k·p interpolation between the k-points): 87 s on 4 vCPUs (Intel Xeon).", "r²SCAN+rVV10 single point with independent-particle optics (10 atoms, 72 k-points, 1 k-point for the optics, 57 empty bands): 33 s on 4 vCPUs (Intel Xeon).", "Together these used 17 vCPU-minutes."]}}